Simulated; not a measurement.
{"step": "Al(CH3CH(CH2)CH3)2(iPr-amd)* → Al(CH3CH(CH2)CH3)2* + iPr-amd*", "abbreviations": {"CH3CH(CH2)CH3": "isobutyl, C4H9", "iPr-amd": "N,N'-diisopropylacetamidinate, C8H17N2"}, "face": "NiAl(100)", "about": "Part of a network of reactions for the thermal atomic layer deposition of NiAl on itself. The slab was cut from the crystal at rev-vdW-DF2's lattice (a = 2.881 Å), and is 8.6 Å thick, with its lowest 57% of atoms held and Al outermost. In rev-vdW-DF2 its surface energy is 26% above that of the lowest face that was tried, (110), at chemical potentials midway between those of the film's equilibria with its two neighbouring solids. In rev-vdW-DF2's tests of this slab with Cl, CO and an adatom, a finer k-mesh than the energies' moved an energy of adsorption by up to 0.02 eV (1.4%), a wider cell (where the site was the same) by 0.007 eV (0.4%), and more held layers by 0.03 eV (1.9%), where the percentages are of those energies' mean size.", "method": "Plane-wave PAW DFT in our DFT code. rev-vdW-DF2 made the structures and vibrations, from starts that learned potentials proposed, and r²SCAN+rVV10, optB88-vdW and RPBE are single points on those structures. optB88-vdW is close kin to rev-vdW-DF2, so their agreement shows little, and RPBE has no dispersion, so it binds large fragments too weakly. A star marks what is adsorbed. Each fragment is alone in its cell on a clean face, where a film that grows is crowded and rough. Energies are electronic, with no zero-point energy unless they say so. The slab is Al72Ni54, with its lowest 72 atoms held, in a cell of 1.49 nm² by 27.5 Å, with a dipole correction. Its k-mesh is 2×2 shifted for structures and 3×3 shifted for energies, which are extrapolated from a Gaussian smearing of 0.2 eV. Each energy had a search for lower electronic states. rev-vdW-DF2's also tested for a magnet, and the other methods have spin only where it found one. Wavenumbers are with the slab held still, so by the reduced mass the stretch of a bond to one of its atoms is too low, by up to about half where that atom is much the lighter. Reactants and products are each at their lowest found, and apart, from runs that aren't among those timed here. Free molecules and solids were relaxed in rev-vdW-DF2 too, in cells and meshes of their own, and each method has one cutoff for them and the slab. Atoms count as bonded within 1.22 times the sum of their covalent radii plus 0.1 Å, and hollows of different stacking aren't told apart.", "search": "The learned potential PET-MAD began 32 scans, and refined the lowest, which it also tried at 24 other places. Another learned potential climbed from 32 copies of the lowest tops. A second search began from a low pose of Al(CH3CH(CH2)CH3)2(iPr-amd)* that DFT had relaxed. DFT tried 4 of the lowest paths, and a lower one may exist. Moves between sites and conformers are taken to be faster than the step. One calculator jumped between all these structures, which is the likely cause of any warning on its trajectory's energy.", "known_errors": ["Against 15 barriers of small molecules on Ru, Rh, Ir and NiAl, derived from measurements (three are those of functionals that match molecular beams, one of them RPBE), the mean absolute error was 0.41 eV (46% of the mean size) in rev-vdW-DF2, 0.50 (55%) in r²SCAN+rVV10, 0.35 (39%) in optB88-vdW and 0.16 (18%) in RPBE. On average rev-vdW-DF2 put the 7 from the gas 0.56 eV (77%) too low, the 5 splittings on the surface 0.29 eV (31%) too low and the 3 recombinations 0.28 eV (22%) too high. In rev-vdW-DF2, 29 differences between them of over 0.2 eV (0.87 on average) were 58% off, and 86% had the right sign. So rev-vdW-DF2 missed our pass mark (0.2 eV and 25%, with differences under 50% off and 85% right in sign). RPBE met it. Trends between faces are barely tested. No measured case had a halogen, a precursor or a large ligand, or was on Mo or a silicide.", "In all 26 whole reactions that were checked against tabulated enthalpies (of metal halides, carbonyls and RuO₄), all four methods put the way from the gaseous precursor to the film too far uphill, by a mean 1.6 to 1.9 eV a molecule (47% to 57% of the mean size). Their spread doesn't show this error, and how it's shared among the steps is unknown.", "A random 162 steps were searched again on PET-MAD alone, about three times as hard and from another seed. In rev-vdW-DF2 its top was over 0.1 eV lower (about 14% of a typical barrier) in 24, and that much higher in 11. Only 10 of the lower ones were converged saddles that lead to the products, and those were at most 0.5 eV lower.", "As a test of the program alone, VASP made r²SCAN+rVV10 single points on the same structures for 1099 steps of smaller fragments without spin. Its barriers differed from our DFT code's by a mean 0.004 eV (0.6% of their mean size), and by at most 0.03."], "outcome": "The top is a saddle that was converged on DFT's forces, with a negative curvature along its mode. DFT relaxations from its two sides gave the structures before and after it. Those could stop at 0.05 eV/Å, so either may be a shelf and no true minimum.", "top_above_the_reactants_eV": {"rev-vdW-DF2": 0.23, "r²SCAN+rVV10": 0.34, "optB88-vdW": 0.16, "RPBE": -0.04, "range": "0.38 eV, 197% of their mean size (0.18 eV without RPBE)"}, "top_above_the_free_molecule_eV": {"rev-vdW-DF2": -1.83, "r²SCAN+rVV10": -1.94, "optB88-vdW": -2.06, "RPBE": 1.02, "range": "3.08 eV, 180% of their mean size (0.23 eV without RPBE)", "signs": "differ, but only by RPBE's"}, "reaction_energy_eV": {"rev-vdW-DF2": -0.92, "r²SCAN+rVV10": -0.92, "optB88-vdW": -0.84, "RPBE": -1.93, "range": "1.09 eV, 95% of their mean size (0.08 eV without RPBE)", "signs": "agree"}, "rates": {"about": "By transition-state theory, at kT/h over the highest in free energy of the top and the two sides, with no tunnelling, diffusion or count of equivalent paths. Where two fragments meet, a constant is per site, and is to be multiplied by both coverages. The adsorbate's atoms vibrate harmonically on a rigid slab, with imaginary modes and those under 50 cm⁻¹ raised to that, which understates the entropy of what is loosely bound.", "°C": [200, 300, 400], "forward": {"rev-vdW-DF2_zero_point_change_to_the_top_eV": -0.05, "rev-vdW-DF2_prefactor_over_the_top_at_300_°C_per_s": "2.5e+13", "log10_rate_constant_per_s": {"rev-vdW-DF2": [11.5, 11.9, 12.1], "r²SCAN+rVV10": [10.3, 10.9, 11.3], "optB88-vdW": [12.1, 12.4, 12.6], "RPBE": [13.0, 13.1, 13.1], "range": [2.7, 2.2, 1.8], "range_without_RPBE": [1.8, 1.5, 1.3]}}, "backward": {"rev-vdW-DF2_zero_point_change_to_the_top_eV": -0.02, "rev-vdW-DF2_prefactor_over_the_top_at_300_°C_per_s": "4.2e+10", "log10_rate_constant_per_s": {"rev-vdW-DF2": [-1.4, 0.7, 2.1], "r²SCAN+rVV10": [-2.5, -0.2, 1.4], "optB88-vdW": [0.1, 1.9, 3.2], "RPBE": [-10.6, -7.0, -4.4], "range": [10.7, 8.9, 7.6], "range_without_RPBE": [2.6, 2.1, 1.8]}}, "from_the_gas": {"about": "Of an ideal gas that is trapped at every collision, and then either leaves or takes this step, on 15 sites a nm².", "collisions_per_site_and_s_at_10_Pa": [4800.0, 4400.0, 4000.0], "log10_chance_per_collision": {"rev-vdW-DF2": [0.0, 0.0, 0.0], "r²SCAN+rVV10": [0.0, 0.0, 0.0], "optB88-vdW": [0.0, 0.0, 0.0], "RPBE": [-21.1, -19.0, -17.4], "range": [21.1, 19.0, 17.4], "range_without_RPBE": [0.0, 0.0, 0.0]}}}, "in_rev-vdW-DF2": {"apart": {"Al(CH3CH(CH2)CH3)2(iPr-amd)*": "Al to 2 Al; C to 1 Al (×2); N to 2 Al; N to 1 Al", "Al(CH3CH(CH2)CH3)2*": "Al to 4 Al; C to 1 Al", "iPr-amd*": "N to 1 Al (×2)"}, "along_the_path": {"before": {"eV_against_the_top_on_the_structures_mesh": -0.24, "parting_Al1–N44_Å": 2.11, "bonded": "Al to 2 Al; C to 1 Al (×2); N to 2 Al; N to 1 Al"}, "top": {"eV_against_the_top_on_the_structures_mesh": 0.0, "parting_Al1–N44_Å": 2.94, "bonded": "Al to 2 Al; C to 1 Al; N to 2 Al; N to 1 Al"}, "after": {"eV_against_the_top_on_the_structures_mesh": -0.93, "parting_Al1–N44_Å": 5.38, "bonded": "Al to 4 Al; C to 1 Al (×2); N to 2 Al (×2)"}}, "at_the_top": {"bonds_to_the_slab_Å": {"Al1–Al(s)": [2.63, 2.98], "C32–Al(s)": [2.13], "N33–Al(s)": [2.0, 2.1], "N44–Al(s)": [1.92]}, "own_bonds_Å": {"Al1–C2": 2.04, "C2–C5": 1.55, "C5–C7": 1.53, "C5–C11": 1.53, "Al1–C15": 2.02, "C15–C18": 1.54, "C18–C20": 1.53, "C18–C24": 1.53, "C28–C32": 1.53, "C32–N33": 1.58, "N33–C34": 1.52, "C34–C36": 1.53, "C34–C40": 1.53, "C32–N44": 1.47, "N44–C45": 1.5, "C45–C47": 1.53, "C45–C51": 1.54}, "bader_charge_e": "not given, as its basins were doubtful", "work_function_eV": {"clean": 4.24, "with_it": 3.63}, "largest_move_of_a_slab_atom_Å": 0.27, "wavenumbers_cm-1": "79i 45 49 52 56 69 76 82 90 94 109 112 127 139 149 158 168 177 181 193 198 218 227 231 237 246 247 261 268 275 277 287 306 331 336 348 359 362 374 385 404 408 418 421 450 486 552 556 581 597 608 626 641 691 761 796 805 816 842 890 894 896 902 905 913 919 920 934 935 936 937 992 1006 1016 1036 1044 1053 1062 1089 1092 1108 1117 1131 1139 1141 1149 1153 1153 1180 1194 1286 1292 1293 1296 1301 1305 1321 1336 1339 1340 1343 1350 1355 1356 1358 1360 1365 1370 1394 1409 1416 1420 1421 1425 1429 1430 1431 1433 1435 1440 1442 1442 1444 1446 1448 1449 1455 2778 2837 2883 2890 2893 2899 2907 2909 2910 2911 2915 2917 2922 2943 2947 2952 2959 2962 2962 2967 2969 2972 2978 2979 2979 2980 2988 2991 2992 2995 3003 3021 3031 3034 3043", "structure_Å": "Al1 0.00 0.00 2.42; C2 -0.82 1.81 2.87; H3 -0.73 2.57 2.06; H4 -1.90 1.69 3.01; C5 -0.21 2.46 4.13; H6 -0.25 1.73 4.96; C7 1.25 2.86 3.92; H8 1.69 3.30 4.83; H9 1.33 3.61 3.11; H10 1.88 2.00 3.62; C11 -1.03 3.69 4.54; H12 -2.09 3.42 4.72; H13 -0.64 4.16 5.46; H14 -1.01 4.45 3.74; C15 0.93 -0.88 3.99; H16 1.20 -0.08 4.70; H17 0.20 -1.51 4.53; C18 2.18 -1.71 3.66; H19 2.05 -2.19 2.66; C20 2.42 -2.83 4.67; H21 2.57 -2.43 5.68; H22 3.31 -3.43 4.40; H23 1.56 -3.52 4.70; C24 3.42 -0.81 3.56; H25 4.31 -1.37 3.25; H26 3.63 -0.34 4.54; H27 3.27 0.01 2.83; C28 -1.37 -3.29 2.85; H29 -1.04 -4.30 2.57; H30 -0.47 -2.67 2.92; H31 -1.80 -3.35 3.87; C32 -2.29 -2.70 1.78; N33 -3.55 -3.62 1.55; C34 -4.11 -4.19 2.85; H35 -3.79 -3.49 3.64; C36 -3.56 -5.58 3.19; H37 -3.89 -5.87 4.20; H38 -2.46 -5.63 3.18; H39 -3.94 -6.33 2.49; C40 -5.63 -4.25 2.91; H41 -6.12 -3.34 2.54; H42 -6.02 -5.11 2.34; H43 -5.95 -4.40 3.96; N44 -2.60 -1.27 1.90; C45 -3.36 -0.63 3.03; H46 -3.35 0.44 2.73; C47 -2.70 -0.70 4.41; H48 -1.64 -0.39 4.39; H49 -2.74 -1.71 4.83; H50 -3.23 -0.03 5.10; C51 -4.84 -0.98 3.20; H52 -5.35 -1.11 2.23; H53 -4.99 -1.89 3.80; H54 -5.35 -0.16 3.73; Al(s) -0.95 1.26 -0.11; Al(s) 0.96 -0.69 0.07; Al(s) -1.10 -2.77 0.01; Al(s) -4.85 -2.86 0.09; Al(s) -3.05 -4.80 0.02; Al(s) -2.96 -0.72 0.10"}}, "notes": ["Whatever has over nine atoms other than H is in a wider cell than the rest. Each energy is taken against its own cell's clean slab.", "In RPBE the reactant lies above the free molecule at this structure, so that method's rates here mean little.", "No barrier was sought between the gas and its adsorbed state.", "In RPBE the top lies below the reactants or the products, so the barrier is only the rise to the higher of those."], "run_times": ["a search for a fragment's poses with the learned potential PET-MAD (180 atoms): 2,648 s on 16 vCPUs (Intel Xeon).", "a search for a step's saddles with the learned potential PET-MAD, 2 runs (180 atoms): 4,279 to 6,144 s each on 16 vCPUs (Intel Xeon).", "rev-vdW-DF2 search for a saddle and its ends in our DFT code, with the learned potential PET-MAD choosing the steps, 3 runs (180 atoms): 963 to 3,694 s each on 16 vCPUs (AMD EPYC, Intel Xeon).", "rev-vdW-DF2 relaxation of a slab in our DFT code (126 atoms): 69 s on 16 vCPUs (Intel Xeon).", "rev-vdW-DF2 single point on a slab in our DFT code, with a search for lower electronic states, 3 runs (126 to 180 atoms): 41 to 1,375 s each on 16 vCPUs (AMD EPYC, Intel Xeon).", "r²SCAN+rVV10 single point on a slab in our DFT code, with a search for lower electronic states, 2 runs (126 to 180 atoms): 311 to 344 s each on 16 vCPUs (AMD EPYC, Intel Xeon).", "optB88-vdW single point on a slab in our DFT code, with a search for lower electronic states, 2 runs (126 to 180 atoms): 157 to 259 s each on 16 vCPUs (Intel Xeon).", "RPBE single point on a slab in our DFT code, with a search for lower electronic states, 2 runs (126 to 180 atoms): 101 to 196 s each on 16 vCPUs (AMD EPYC, Intel Xeon).", "searches for saddles and their ends with a learned potential, and not DFT (180 atoms): 45 s on one shared H100.", "rev-vdW-DF2 force constants of an adsorbate by finite differences in our DFT code, 9 runs (180 atoms): 1,104 to 3,869 s each on 16 vCPUs (AMD EPYC, Intel Xeon)."]}